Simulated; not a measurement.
{"material": "P-62m TaN(11-20) on I4/mmm SrGa₄(112)", "family": "joints between two conductors", "design": {"substrate": "SrGa4", "film": "TaN", "fit": 1}, "method": "One abrupt interface between two stoichiometric slabs in vacuum, at 0 K, with the film strained to the substrate. Indices are on the axes of each space group's standard setting. Each crystal was relaxed beforehand in r²SCAN+rVV10 in VASP. The learned potential PET-MAD ranked its faces and endings, and with D3 chose the arrangement, and but for magnetic metals and some other magnets set the film's thinning and inner displacements and each slab's far face, which DFT holds as they are. r²SCAN+rVV10 in our DFT code (PAW, 480 eV, dipole correction) relaxed up to 6 Å on each side of the interface, and the same atoms of each slab alone, for up to three pairs of endings. The values are those of the pair with the highest work of separation less the cost of its two cuts, which is the potential's less what the bare slabs gain in DFT. That pair's bare film is then compared, by its shape, with a table, made once beforehand, of the substrates that this library's calculations relaxed for the same cut of its face. Here the most like of them lies clearly above the lowest in a cell that tiles this one, of those with no more paired anions. So the film is also started from that lowest slab, strained to fit, and relaxed and run in the same way as the search's. It ends 0.48 J/m² lower, so the work of separation, the film's bare levels and the contact potential are that film's.", "check_against_measurements": {"summary": "The works were compared with published values for 30 pairs. The 6 pairs of solid elements, whose values rest on estimated surface energies, were 0.27 J/m² off (root mean square), but the 24 of a metal on a carbide, nitride or boride, mostly measured as liquid drops and then raised by 28% (the median by which the solid metals' calculated surface energies exceed their liquids' measured surface tensions), were 1.3 J/m² too high on average, and their differences hardly beat predicting none (1.15 against 1.26 J/m²). The work functions of 41 faces, nearly all of elements, were 0.31 eV off, and 0.11 eV too low on average. Works between other compounds, and the distance, are unchecked. About a fifth of the library was added after this comparison: most of its magnets, ordered alloys and semimetals, every crystal of over 24 atoms, and those with Pr, Nd or a noble gas.", "properties": {"work of separation": {"bar": "missed, with an error in a change of 1.18 J/m², against a bar of 0.45 and 1.44 for predicting no change", "least_change_taken_as_resolved": "1.45 J/m²"}, "contact potential": {"bar": "missed, with an error in a change of 0.41 eV, against a bar of 0.30 and 0.82 for predicting no change", "least_change_taken_as_resolved": "0.45 eV"}}}, "warnings": ["Nothing tests how far the two crystals would react in time, or whether this interface could be grown. Other faces, endings or oxygen contents can give very different values."], "caution": "Some of these results are doubtful; see the notes after them.", "substrate": {"formula": "SrGa4", "space_group": "I4/mmm", "lattice_lengths_A": [4.405, 4.405, 10.643], "face": "(112)", "cells_in_the_ending": 1, "outer_planes_before_relaxing": "Ga, SrGa₂ at 0.6 Å, Ga at 1.3 Å, Ga at 2.7 Å", "on_the_relaxed_bare_face": "each element's outermost atom lies at a depth of 0.0 Å for Ga and 0.4 Å for Sr", "bare_work_function_eV": 3.83}, "film": {"formula": "TaN", "space_group": "P-62m", "lattice_lengths_A": [5.193, 5.193, 2.905], "face": "(11-20)", "cells_in_the_ending": 1, "outer_planes_before_relaxing": "N₂, N at 0.5 Å, Ta₃ at 1.0 Å, N₂ at 2.6 Å", "on_the_relaxed_bare_face": "each element's outermost atom lies at a depth of 0.0 Å for N and 0.6 Å for Ta", "note": "The lattice lengths are the unstrained crystal's, and the bare levels the strained film's.", "bare_work_function_eV": 5.1}, "fit": "3 cells of TaN(11-20) on 2 of SrGa₄(112), with [1-100] along [1-31], in 76.8 Å² and 140 atoms; the film is strained by +0.7% and −2.6% in the plane and +1.1% along its normal", "values": {"work_of_separation_J_per_m2": null, "shortest_distance_across_A": 1.97, "contact_potential_eV": 1.27}, "standard_errors": {}, "definitions": {"work_of_separation_J_per_m2": "The energy to part the interface into two relaxed slabs, with the film still strained.", "shortest_distance_across_A": "The shortest distance between an atom of the substrate and one of the film.", "contact_potential_eV": "The film's work function less the substrate's, on the bare faces that join."}, "search": ["the learned potential PET-MAD, with D3's dispersion, relaxed 32 placings, and has a work of separation of 1.62 J/m² for this one, against its own bare slabs", "SrGa₄ ends, before relaxing and in one cell of its face, in Ga, SrGa₂ at 0.6 Å, Ga at 1.3 Å, Ga at 2.7 Å", "TaN ends, before relaxing and in one cell of its face, in N₂, N at 0.5 Å, Ta₃ at 1.0 Å, N₂ at 2.6 Å"], "other_endings": [], "bonding": "shortest distance across 1.97 Å (N–Ga, the film's atom first); contacts within 1.17 times their covalent radii and 0.7 Å of both atoms' shortest: N–Ga 6.5 per nm² at 1.97–2.16 Å, N–Sr 5.2 per nm² at 2.59–2.81 Å", "structure": {"cell_A": [[6.166, 6.23, 0.0], [-6.166, 6.23, 0.0], [0.0, 0.0, 38.4]], "symbols": "Ga Sr Ga Ga Ga Ga Sr Ga Ga Ga Ga Sr Ga Ga Ga Ga Sr Ga Ga Ga Ga Sr Ga Ga Ga Ga Sr Ga Ga Ga Ga Sr Ga Ga Ga Ga Sr Ga Ga Ga Ga Sr Ga Ga Ga Ga Sr Ga Ga Ga Ta Ta Ta N N N Ta Ta Ta N N N Ta Ta Ta N N N Ta Ta Ta N N N Ta Ta Ta N N N Ta Ta Ta N N N Ta Ta Ta N N N Ta Ta Ta N N N Ta Ta Ta N N N Ta Ta Ta N N N Ta Ta Ta N N N Ta Ta Ta N N N Ta Ta Ta N N N Ta Ta Ta N N N Ta Ta Ta N N N", "substrate_atoms": 50, "positions_from_the_learned_potential_A": [[1.33, 3.11, 6.57], [0.04, 6.23, 6.94], [3.11, 4.88, 6.96], [-3.06, 7.58, 6.97], [-1.16, 9.35, 7.34], [-3.62, 6.23, 9.19], [1.43, 3.11, 9.79], [-1.66, 7.87, 9.62], [4.5, 4.59, 9.62], [-5.89, 6.23, 10.29], [-2.07, 9.34, 11.77], [-3.15, 6.23, 12.4], [-0.06, 10.9, 12.4], [-0.06, 7.79, 12.4], [1.94, 3.12, 13.04], [-0.44, 6.27, 14.54], [-1.6, 9.37, 15.18], [1.5, 1.63, 15.14], [1.48, 4.65, 15.1], [-2.75, 6.13, 15.59], [1.05, 3.15, 17.28], [5.98, 6.16, 18.01], [2.86, 4.98, 17.58], [-3.35, 7.52, 17.6], [-1.81, 9.34, 18.39], [1.33, 9.34, 6.57], [-6.13, 6.23, 6.94], [-3.06, 4.88, 6.96], [3.11, 7.58, 6.97], [-1.16, 3.12, 7.34], [2.54, 6.23, 9.19], [1.43, 9.34, 9.79], [4.5, 7.87, 9.62], [-1.66, 4.59, 9.62], [0.28, 6.23, 10.29], [-2.07, 3.12, 11.77], [3.02, 6.23, 12.4], [-0.06, 4.67, 12.4], [-0.06, 1.56, 12.4], [1.94, 9.34, 13.04], [5.72, 6.23, 14.54], [-1.6, 3.13, 15.11], [1.44, 8.01, 15.3], [1.44, 10.73, 15.23], [3.39, 6.37, 15.56], [1.03, 9.36, 18.42], [-0.12, 6.27, 18.02], [-3.27, 4.91, 18.15], [2.92, 7.51, 18.35], [-1.37, 3.09, 18.24], [-1.85, 6.39, 31.83], [-2.85, 3.31, 31.51], [1.2, 7.41, 31.49], [1.23, 9.51, 31.52], [-2.95, 5.28, 30.59], [-0.76, 7.5, 30.59], [1.22, 9.5, 29.18], [0.19, 6.39, 28.99], [-1.86, 4.31, 28.99], [-1.86, 6.39, 28.43], [0.06, 8.33, 28.03], [-3.78, 4.45, 28.03], [-1.87, 6.39, 26.43], [-2.89, 3.28, 26.41], [1.21, 7.42, 26.41], [1.22, 9.5, 25.85], [-3.07, 5.16, 25.36], [-0.67, 7.62, 25.36], [1.21, 9.5, 23.81], [0.19, 6.39, 23.79], [-1.87, 4.3, 23.78], [-1.87, 6.39, 23.22], [0.01, 8.28, 22.75], [-3.75, 4.49, 22.75], [-1.89, 6.37, 21.18], [-2.89, 3.28, 21.16], [1.18, 7.38, 21.14], [1.21, 9.49, 20.55], [-3.08, 5.16, 20.18], [-0.69, 7.55, 20.21], [0.2, 4.32, 31.83], [-0.8, 1.23, 31.51], [3.25, 5.33, 31.49], [3.29, 7.44, 31.52], [-0.89, 3.21, 30.59], [1.29, 5.43, 30.59], [3.28, 7.43, 29.18], [2.25, 4.31, 28.99], [0.19, 2.24, 28.99], [0.19, 4.31, 28.43], [2.11, 6.25, 28.03], [-1.73, 2.38, 28.03], [0.19, 4.31, 26.43], [-0.84, 1.2, 26.41], [3.27, 5.35, 26.41], [3.27, 7.43, 25.85], [-1.01, 3.08, 25.36], [1.39, 5.54, 25.36], [3.26, 7.42, 23.8], [2.24, 4.31, 23.77], [0.18, 2.22, 23.78], [0.19, 4.31, 23.2], [2.07, 6.19, 22.73], [-1.7, 2.41, 22.75], [0.18, 4.29, 21.17], [-0.83, 1.2, 21.16], [3.24, 5.31, 21.09], [3.25, 7.41, 20.53], [-1.04, 3.08, 20.17], [1.33, 5.52, 20.19], [-3.91, 8.47, 31.83], [-4.91, 5.39, 31.51], [-0.86, 9.48, 31.49], [-0.83, 11.59, 31.52], [-5.01, 7.36, 30.59], [-2.82, 9.58, 30.59], [-0.83, 11.58, 29.18], [-1.86, 8.47, 28.99], [-3.92, 6.39, 28.99], [-3.92, 8.47, 28.43], [-2.0, 10.4, 28.03], [-5.84, 6.53, 28.03], [-3.92, 8.46, 26.43], [-4.95, 5.35, 26.41], [-0.84, 9.5, 26.41], [-0.84, 11.58, 25.85], [-5.12, 7.24, 25.36], [-2.72, 9.69, 25.36], [-0.86, 11.57, 23.8], [-1.87, 8.47, 23.78], [-3.93, 6.38, 23.78], [-3.93, 8.45, 23.18], [-2.06, 10.36, 22.72], [-5.82, 6.55, 22.76], [-3.95, 8.43, 21.12], [-4.95, 5.37, 21.15], [-0.85, 9.47, 21.14], [-0.85, 11.58, 20.51], [-5.17, 7.21, 20.19], [-2.7, 9.63, 20.15]], "relaxed_positions_A": [[1.33, 3.11, 6.57], [0.04, 6.23, 6.94], [3.11, 4.88, 6.96], [-3.06, 7.58, 6.97], [-1.16, 9.35, 7.34], [-3.62, 6.23, 9.19], [1.43, 3.11, 9.79], [-1.66, 7.87, 9.62], [4.5, 4.59, 9.62], [-5.89, 6.23, 10.29], [-2.07, 9.34, 11.77], [-3.15, 6.23, 12.4], [-0.06, 10.9, 12.4], [-0.06, 7.79, 12.4], [1.94, 3.12, 13.04], [-0.43, 6.28, 14.57], [-1.63, 9.37, 15.17], [1.51, 1.63, 15.18], [1.5, 4.65, 15.14], [-2.76, 6.11, 15.63], [1.04, 3.16, 17.32], [6.0, 6.18, 17.98], [2.85, 5.02, 17.61], [-3.34, 7.53, 17.64], [-1.82, 9.38, 18.4], [1.33, 9.34, 6.57], [-6.13, 6.23, 6.94], [-3.06, 4.88, 6.96], [3.11, 7.58, 6.97], [-1.16, 3.12, 7.34], [2.54, 6.23, 9.19], [1.43, 9.34, 9.79], [4.5, 7.87, 9.62], [-1.66, 4.59, 9.62], [0.28, 6.23, 10.29], [-2.07, 3.12, 11.77], [3.02, 6.23, 12.4], [-0.06, 4.67, 12.4], [-0.06, 1.56, 12.4], [1.94, 9.34, 13.04], [5.73, 6.22, 14.55], [-1.59, 3.14, 15.1], [1.44, 8.02, 15.26], [1.45, 10.71, 15.22], [3.39, 6.39, 15.58], [1.03, 9.37, 18.52], [-0.13, 6.29, 18.07], [-3.27, 4.94, 18.22], [2.93, 7.51, 18.43], [-1.37, 3.1, 18.29], [-1.87, 6.37, 31.88], [-2.87, 3.28, 31.55], [1.18, 7.38, 31.54], [1.21, 9.49, 31.57], [-2.97, 5.26, 30.64], [-0.78, 7.48, 30.63], [1.2, 9.48, 29.23], [0.17, 6.36, 29.03], [-1.88, 4.29, 29.03], [-1.88, 6.36, 28.47], [0.04, 8.3, 28.08], [-3.8, 4.43, 28.08], [-1.89, 6.36, 26.47], [-2.91, 3.25, 26.45], [1.19, 7.4, 26.45], [1.2, 9.48, 25.89], [-3.09, 5.13, 25.41], [-0.69, 7.59, 25.41], [1.19, 9.48, 23.85], [0.18, 6.37, 23.83], [-1.89, 4.27, 23.84], [-1.89, 6.36, 23.3], [-0.01, 8.25, 22.8], [-3.76, 4.47, 22.8], [-1.9, 6.35, 21.27], [-2.91, 3.27, 21.22], [1.16, 7.35, 21.2], [1.19, 9.48, 20.6], [-3.08, 5.13, 20.25], [-0.7, 7.53, 20.27], [0.18, 4.29, 31.88], [-0.82, 1.21, 31.55], [3.23, 5.3, 31.54], [3.27, 7.41, 31.57], [-0.91, 3.18, 30.64], [1.27, 5.4, 30.63], [3.26, 7.4, 29.23], [2.23, 4.29, 29.03], [0.17, 2.21, 29.03], [0.17, 4.29, 28.47], [2.09, 6.22, 28.08], [-1.75, 2.35, 28.08], [0.17, 4.29, 26.47], [-0.86, 1.17, 26.45], [3.25, 5.32, 26.45], [3.25, 7.4, 25.89], [-1.03, 3.06, 25.41], [1.37, 5.51, 25.41], [3.25, 7.39, 23.84], [2.23, 4.29, 23.82], [0.16, 2.2, 23.84], [0.17, 4.28, 23.29], [2.05, 6.17, 22.79], [-1.71, 2.39, 22.8], [0.16, 4.28, 21.26], [-0.84, 1.18, 21.21], [3.22, 5.28, 21.14], [3.24, 7.39, 20.57], [-1.06, 3.08, 20.24], [1.3, 5.5, 20.25], [-3.93, 8.45, 31.88], [-4.93, 5.36, 31.55], [-0.88, 9.46, 31.54], [-0.85, 11.56, 31.57], [-5.03, 7.33, 30.64], [-2.84, 9.55, 30.63], [-0.85, 11.55, 29.23], [-1.88, 8.44, 29.03], [-3.94, 6.36, 29.03], [-3.94, 8.44, 28.47], [-2.02, 10.38, 28.08], [-5.86, 6.5, 28.08], [-3.94, 8.44, 26.47], [-4.97, 5.33, 26.45], [-0.86, 9.47, 26.45], [-0.86, 11.55, 25.89], [-5.14, 7.21, 25.41], [-2.74, 9.67, 25.41], [-0.87, 11.54, 23.84], [-1.88, 8.45, 23.83], [-3.95, 6.35, 23.83], [-3.95, 8.43, 23.25], [-2.08, 10.33, 22.77], [-5.83, 6.54, 22.81], [-3.96, 8.4, 21.2], [-4.96, 5.36, 21.2], [-0.87, 9.44, 21.2], [-0.86, 11.56, 20.57], [-5.19, 7.19, 20.23], [-2.71, 9.61, 20.21]], "largest_force_eV_per_A": 0.047}, "notes_on_the_results": {"warnings": ["The joined cell has rearranged, moving an atom of Ga in SrGa₄ by 1.4 Å, and another search could end elsewhere.", "Alone, the slab of TaN has rearranged, moving an atom of Ta by 1.5 Å. Its bare levels are that slab's, and the work is measured against it.", "The joined cell is the search's own, and wasn't started again from the lower bare film, so it may not be the lowest. A lower one would have a higher work, and could have another line-up and dipole.", "The comparison with measurements had each search's own bare slabs and joined cell, so it doesn't test a work that is found this way."], "why_null": "Values of work_of_separation_J_per_m2 that aren't known to be sound are left out."}, "run_times": ["structure search with the learned potential PET-MAD and D3 (140 atoms): 312 s on 16 vCPUs (AMD EPYC).", "r²SCAN+rVV10 relaxation of a slab in our DFT code, 3 runs (50 to 140 atoms): 35 to 211 s each on 16 vCPUs (AMD EPYC).", "r²SCAN+rVV10 single point of a slab in our DFT code, 3 runs (50 to 140 atoms): 50 to 234 s each on 16 vCPUs (AMD EPYC).", "r²SCAN+rVV10 relaxation of the film that starts from the table's slab in our DFT code (90 atoms): 169 s on 16 vCPUs (Intel Xeon).", "r²SCAN+rVV10 single point of the film that starts from the table's slab in our DFT code (90 atoms): 300 s on 16 vCPUs (Intel Xeon)."]}